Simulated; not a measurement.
{"formula": "Cs2PaI5F", "space_group": "I4mm", "property": "band gap", "method": {"name": "HSE06, without phonons or spin–orbit coupling", "program": "dft", "known_error": "We have no test on such magnets, and in our tests on four magnetic dioxides of actinides HSE06 missed the measured gap by 0.3 eV on average."}, "notes": ["Whether the gap is direct is judged in the zone of the magnetic cell, which is twice as large as the crystal's primitive cell and folds its bands.", "Spin–orbit coupling, which is left out, splits a partly filled f shell, and may change this gap markedly.", "The remaining notes are on the crystal's structure and ground state.", "Few compounds of Pa have been made, so a missing competing phase is likelier than usual.", "A partly filled 5f shell has several states in r²SCAN, and a calculation can end in one that is up to 0.1 eV per atom above the lowest, with another gap and another ranking of the magnetic orders.", "r²SCAN puts the filled 5f levels of protactinium too high and the empty ones too low, so the real gap may be much wider than r²SCAN's, as it was by 1.5 to 2 eV in our tests of three dioxides.", "r²SCAN+rVV10 can choose the wrong magnetic order, or give one to a crystal that really has none."], "caution": "The crystal's structure or ground state is in some doubt; see the notes after the results.", "structure": {"cell": {"a": 8.542, "c": 11.087}, "sites": [["Cs", "4b", 0, 0.5, 0], ["Pa", "2a", 0, 0, 0.2427], ["I", "2a", 0, 0, 0.514], ["I", "8c", 0.2533, 0.2533, 0.2514], ["F", "2a", 0, 0, 0.0567]], "relaxed_in": "r²SCAN+rVV10", "starting_structure": "a calculated one from the Alexandria database"}, "values": {"band_gap_eV": 3.22, "gap_type": "direct", "least_direct_gap_eV": 3.22, "band_gap_with_spin_orbit_eV": null, "sizes_of_the_largest_moments_within_atomic_spheres_μB": {"Pa": 0.76}}, "ground_state": {"method": "r²SCAN+rVV10", "program": "dft", "energy_above_hull_meV_per_atom": 48, "band_gap_eV": 1.18, "band_gap_with_spin_orbit_eV": 0.93, "magnetic_order": "antiferromagnetic", "kind_of_order_is_decided_in_this_method": false}, "notes_on_the_results": {"notes": ["HSE06 with spin–orbit coupling isn't set up here for magnets. The change that the coupling makes in r²SCAN+rVV10 would leave a gap of 2.96 eV, but what it does to this partly filled shell there needn't hold in HSE06.", "The remaining notes are on the crystal's structure and ground state.", "The ground state's moments on protactinium are the spins alone, without the orbital moments that spin–orbit coupling brings. The real moments on protactinium, and their order, may be quite different, or they may vanish.", "The magnetic order is undecided, since the lowest states are too close to rank with confidence. The spins lie 8.2 Å or more apart and hardly couple, so they would be paramagnetic at all but the lowest temperatures.", "The gap depends on the order: in r²SCAN+rVV10 and on the same k-points, another state, with a net moment of 1.0 μB per formula unit, has a gap that is 0.06 eV narrower."]}, "run_times": {"this_property": ["HSE06 single point with band energies, 2 runs (18 atoms, 8 k-points, bands at 3 k-points, spin-polarised): 5.4 to 7.7 min each on 32 vCPUs (Intel Xeon).", "PBEsol+U single point, 2 runs (18 atoms, 4 k-points, spin-polarised): 25 to 48 s each on 4 vCPUs (Intel Xeon).", "PBEsol+U search for the lowest filling of the orbitals (18 atoms, 4 k-points, spin-polarised, light settings): 31 s on 4 vCPUs (Intel Xeon).", "Together these used 7.1 vCPU-hours."]}}